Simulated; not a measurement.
{"formula": "CaLa2B10O19", "space_group": "C2", "property": "spontaneous polarisation and its reversal", "method": {"name": "r²SCAN, by the Berry phase along a path from a relaxed non-polar structure, at 0 K", "program": "The DFT code, with our own scripts for that structure, the path, the branch and the barrier", "known_error": "The error of these figures isn't known, since our tests against measurement counted no such run."}, "notes": ["References were sought only in the crystal's primitive cell. An antipolar order that needs a larger cell wasn't tried, and could lie far lower, even below the crystal.", "The search can miss a real ferroelectric, as in our tests it did NaNO₂, which reverses by turning its groups.", "The remaining notes are on the crystal's structure and ground state.", "The gap in r²SCAN is typically 20 to 30% too narrow, by our tests."], "caution": "Some of these results are doubtful; see the notes after them.", "values": {"spontaneous_polarisation_μC_per_cm2": null, "switching_barrier_upper_bound_meV_per_atom": null, "polar_well_depth_upper_bound_meV_per_atom": null, "ideal_switching_field_upper_bound_MV_per_cm": null}, "structure": {"cell": {"a": 11.046, "b": 6.572, "c": 9.118, "beta": 91.44}, "sites": [["Ca", "2a", 0, -0.0035, 0], ["La", "4c", 0.1625, 0.184, 0.6417], ["B", "4c", 0.0384, 0.5083, 0.3383], ["B", "4c", 0.0663, 0.877, 0.3735], ["B", "4c", 0.1151, 0.7452, 0.7706], ["B", "4c", 0.1726, 0.1973, 0.2916], ["B", "4c", 0.2325, 0.2059, 0.0285], ["O", "2b", 0, 0.9503, 0.5], ["O", "4c", 0.0164, 0.8937, 0.7539], ["O", "4c", 0.0708, 0.3088, 0.366], ["O", "4c", 0.0728, 0.5389, 0.7231], ["O", "4c", 0.1104, 0.6629, 0.3872], ["O", "4c", 0.1451, 0.1838, 0.1354], ["O", "4c", 0.1488, 0.7398, 0.9273], ["O", "4c", 0.1772, 0.997, 0.363], ["O", "4c", 0.1943, 0.1853, 0.8886], ["O", "4c", 0.2164, 0.8092, 0.6809]], "relaxed_in": "r²SCAN", "starting_structure": "a measured one from the Crystallography Open Database"}, "ground_state": {"method": "r²SCAN", "program": "dft", "energy_above_hull_meV_per_atom": 0, "magnetic_order": "none"}, "notes_on_the_results": {"notes": ["This run failed a check, so its figures are only in these notes, as calculated, and aren't given as values. The route that was found is so long and so high that it says little of the crystal's own polarisation.", "The polarisation came out as 60.9 μC/cm², along −b. The polarisation is the change from the reference, a non-polar structure halfway to the reversed crystal, on the one branch that the Berry phase follows over 11 points of a path from there to the crystal, which are interpolated and not relaxed. It is the charge that this route carries, and one that moves other atoms, or turns whole molecules, can give another size or the opposite sign.", "Relaxed with its symmetry held, the reference has space group C2/m, and came out 314 meV per atom above the crystal.", "With its own axes and origin, it has a = 10.945 Å, b = 8.352 Å, c = 8.815 Å and beta = 93.49°, with Ca at 2a (0, 0, 0), La at 4i (0.3246, 0, 0.4018), B at 4i (0.1468, 0, 0.7592), B at 4i (0.2985, 0, 0.9924), B at 4i (0.372, 0, 0.739), B at 8j (0.0344, 0.1376, 0.3701), O at 2c (0, 0, 0.5), O at 4i (0.1806, 0, 0.9197), O at 4i (0.2507, 0, 0.6729), O at 4i (0.3054, 0, 0.1425), O at 4i (0.3925, 0, 0.8946), O at 4i (0.4607, 0, 0.6407), O at 8j (0.0593, 0.1422, 0.736) and O at 8j (0.1432, 0.1917, 0.3942).", "From the reference to the crystal, the crystal's sites move along the polarisation by Ca −1.50, La +0.55, B1 +0.80, B2 +0.19, B3 +0.15, B4 +0.46, B5 +0.41, O1 −1.20, O2 +0.11, O3 −0.27, O4 +0.57, O5 −0.57, O6 +0.55, O7 +0.18, O8 −0.25, O9 +0.54 and O10 −0.27 Å, measured from the mean of the O atoms.", "Barrier to reversal: at most 417 meV per atom, at 53% of the way from the crystal to the reference. The points between the two are interpolated and not relaxed, so the hump may be far smaller or absent on a better path, and another route could be easier. Without the hump, the barrier would be the reference's own height.", "Ideal switching field: at most 231 MV/cm, from the path's steepest slope of the energy against the polarisation, with the whole crystal turning over at once. Real crystals switch at far lower fields, by moving the walls between domains, if they don't break down first.", "The path has a gap at every point that was calculated, and the reference's is 4.53 eV.", "Another reference, in space group F222, lies 493 meV per atom above the crystal. Its unrelaxed path's barrier is 729 meV per atom. It gives the same polarisation.", "The search found only far references, which take a large shear, or a shift of over 1.2 Å for some atom or 0.56 Å as a root mean square. A real crystal may well not switch by so long a route.", "A path with a barrier of over 300 meV per atom doesn't show that a field could reverse the crystal."]}, "run_times": {"this_property": ["The learned potential PET-OMat, screening of polarisation-switching paths (32 atoms, 2 paths): 26 s on 4 vCPUs (AMD EPYC).", "r²SCAN relaxation, 4 runs (32 atoms): from 7 s (24 k-points, 2 steps) to 22 s (32 k-points, 13 steps) on 16 vCPUs (AMD EPYC), summing to 58 s.", "r²SCAN single point, 2 runs (32 atoms): 11 s (96 k-points) and 14 s (108 k-points) on 16 vCPUs (AMD EPYC).", "r²SCAN single point with band energies, 3 runs (32 atoms, 24 k-points): from 11 s (bands at 20 k-points) to 17 s (bands at 55 k-points) on 16 vCPUs (AMD EPYC), summing to 45 s.", "r²SCAN single point with band energies (32 atoms, 24 k-points, bands at 4 k-points): 22 s on 4 vCPUs (AMD EPYC).", "r²SCAN single point with Berry-phase polarisation, 21 runs (32 atoms): from 10 s (48 k-points) to 22 s (5×5×5 k-mesh) on 16 vCPUs, summing to 5.6 min.", "r²SCAN single point with Berry-phase polarisation (32 atoms, 48 k-points): 21 s on 4 vCPUs (AMD EPYC).", "Together these used 2.1 vCPU-hours."]}}